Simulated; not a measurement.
{"formula": "SrNi6In6", "space_group": "Immm", "property": "relaxed structure and formation energy", "method": {"name": "r²SCAN", "program": "dft", "known_error": "On alloys and other crystals with few anions or none in our tests, it missed measured formation enthalpies by 0.05 eV per atom and volumes by 1.5% on average. Its competing phases and elements may have used any of our builds. Put on one zero, their energies agreed within 0.13 meV per atom in nine of ten, but about one magnetic run in fifty ended in another state."}, "notes": ["A learned potential took the relaxation's first steps, and DFT finished it. No distortion of lower symmetry was looked for, except any that an order of spins or orbitals brings, so the crystal may be unstable against one.", "The hull is built from a list of measured and predicted phases of these elements, in the same method. Most of those were relaxed by a learned potential and then loosely by DFT, which in a few left the potential's cell as it was.", "In our tests the cohesive energies of 22 transition metals missed by 0.4 eV per atom on average, and a compound carries its elements' errors in proportion.", "The states at the Fermi level are averaged over about 0.1 eV.", "A label such as Ni1 counts that element's sites, in the structure's order.", "The formation energy is relative to fcc Sr (ferromagnetic in r²SCAN, unlike the real metal; the moments lower that metal by about 8 meV per Sr atom), ferromagnetic fcc Ni and tetragonal In.", "Our list of phases has no other structure of this formula, so none was compared."], "values": {"formation_energy_eV_per_atom": -0.184, "energy_above_hull_meV_per_atom": 96, "cohesive_energy_eV_per_atom": 3.58, "band_gap_eV": 0.0, "states_at_fermi_level_per_eV_per_atom": 0.58, "unenhanced_sommerfeld_coefficient_mJ_per_K2_per_mol_of_atoms": 1.36, "density_g_per_cm3": 8.58, "volume_Å3_per_atom": 16.81, "magnetic_order": "none", "dimensions_of_bonding": 3, "is_polar": false, "nearest_neighbours_Å": {"Ni–Ni": 2.65, "Ni–In": 2.68, "Sr–In": 2.99}, "neighbours": {"Sr": "8 In (2 at 2.99, 4 at 3.14 and 2 at 3.16 Å) and 12 Ni (4 at 3.41 and 8 at 3.47 Å)", "Ni1": "4 Ni at 2.66 Å, 6 In (2 at 2.73, 2 at 2.74 and 2 at 2.78 Å) and 2 Sr at 3.41 Å [distorted icosahedron]", "Ni2": "4 Ni (2 at 2.65 and 2 at 2.66 Å), 6 In (2 at 2.68, 2 at 2.74 and 2 at 2.76 Å) and 2 Sr at 3.47 Å [icosahedron]", "In1": "6 Ni (4 at 2.76 and 2 at 2.78 Å), 7 In (1 at 2.99, 2 at 3.28 and 4 at 3.37 Å) and 1 Sr at 2.99 Å", "In2": "6 Ni at 2.74 Å, 7 In (1 at 2.88, 2 at 3.04 and 4 at 3.37 Å) and 1 Sr at 3.16 Å", "In3": "6 Ni (4 at 2.68 and 2 at 2.73 Å), 5 In (2 at 3.04, 2 at 3.28 and 1 at 3.36 Å) and 2 Sr at 3.14 Å"}, "lowest_mixture_of_other_formulas": [{"formula": "NiIn", "space_group": "P6/mmm", "share_of_atoms": 0.615, "formation_energy_eV_per_atom": -0.222, "structure_is_from": "the Materials Project"}, {"formula": "SrIn2", "space_group": "P6_3/mmc", "share_of_atoms": 0.231, "formation_energy_eV_per_atom": -0.621, "structure_is_from": "the Materials Project"}, {"formula": "Ni", "share_of_atoms": 0.154}], "energy_above_that_mixture_meV_per_atom": 96}, "structure": {"cell": {"a": 5.299, "b": 8.96, "c": 9.204}, "sites": [["Sr", "2a", 0, 0, 0], ["Ni", "4h", 0, 0.2596, 0.5], ["Ni", "8k", 0.25, 0.25, 0.25], ["In", "4g", 0, 0.3334, 0], ["In", "4i", 0, 0, 0.3435], ["In", "4j", 0.5, 0, 0.1825]], "relaxed_in": "r²SCAN", "before_relaxation": {"source": "a calculated one from the Alexandria database", "space_group": "Immm", "cell": {"a": 5.349, "b": 9.057, "c": 9.336}, "sites": [["Sr", "2a", 0, 0, 0], ["Ni", "4h", 0, 0.2597, 0.5], ["Ni", "8k", 0.25, 0.25, 0.25], ["In", "4g", 0, 0.3332, 0], ["In", "4i", 0, 0, 0.3432], ["In", "4j", 0.5, 0, 0.1817]]}}, "notes_on_the_results": {"notes": ["No lower state came from starting with parallel or opposed spins."]}, "run_times": {"relaxation_and_ground_state": ["The learned potential PET-OMat, first guess at the structure, which DFT may not use (13 atoms): 12 s on 4 vCPUs (AMD EPYC).", "r²SCAN single point, 6 runs (13 atoms): from 8 s (160 k-points, light settings) to 27 s (160 k-points, spin-polarised, light settings) on 4 vCPUs, summing to 1.9 min.", "r²SCAN single point, 5 runs: from 12 s (13 atoms, 500 k-points) to 28 s (26 atoms, 80 k-points, spin-polarised, light settings) on 16 vCPUs (AMD EPYC), summing to 94 s.", "r²SCAN relaxation (13 atoms, 180 k-points, 5 steps): 10 s on 16 vCPUs (AMD EPYC).", "r²SCAN single point with band energies (13 atoms, 256 k-points, bands at 228 k-points): 22 s on 16 vCPUs (AMD EPYC).", "Together these used 42 vCPU-minutes."]}}